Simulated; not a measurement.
{"formula": "Cu2InGaTe2Se2", "space_group": "C2", "property": "point defect", "of": {"defect": "F on Se's site"}, "method": {"name": "DD-RSH-CAM supercell at one k-point, with the atoms held where r²SCAN+rVV10 left them after a search in PBEsol, and corrected for its size", "program": "VASP 6.6.1, with our DFT code for the band gap and the permittivities, our DFT code for the step to the valence-band top, and pydefect 0.10.1 for the correction", "known_error": "Seventeen donors' levels were 0.19 eV from measured ones on average, but the six deeper than 0.1 eV were 0.4 off and the worst 1.7. Any check of this hybrid's levels against measurement, here or in the notes, used r²SCAN's step from the supercell's highest filled level to the valence-band top. None was repeated with the hybrid's own step, which is used here. That step is calculated in our DFT code, and is taken to be the same in VASP."}, "notes": ["Those differ slightly, which adds to the error of any difference between the runs, and can by itself fail a check.", "Only the nearest neighbours are listed, so longer bonds may be left out.", "The remaining notes are on the crystal's structure and ground state.", "r²SCAN+rVV10 puts Cu's and Ag's filled d levels too high, so such a compound's gap is typically 0.6 to 1.1 eV too narrow, and can close.", "With spin–orbit coupling a gap in r²SCAN+rVV10 is usually too narrow, so it needn't be nearer the real one than the gap without."], "caution": "Some of these results are doubtful; see the notes after them.", "values": {"host_band_gap_eV": 1.29, "stable_charges": [1, -1], "transition_levels": [{"charges": "+1/-1", "above_valence_band_eV": 0.86, "below_conduction_band_eV": 0.43}]}, "structure": {"cell": {"a": 8.336, "b": 11.744, "c": 5.893, "beta": 134.89}, "sites": [["Cu", "2a", 0, 0, 0], ["Cu", "2b", 0, 0.2748, 0.5], ["In", "2a", 0, 0.5055, 0], ["Ga", "2b", 0, 0.769, 0.5], ["Te", "4c", 0.2236, 0.1433, 0.9858], ["Se", "4c", 0.2354, 0.8826, 0.4725]], "relaxed_in": "r²SCAN+rVV10", "starting_structure": "a calculated one from the Materials Project"}, "ground_state": {"method": "r²SCAN+rVV10", "program": "our DFT code", "energy_above_hull_meV_per_atom": 34, "magnetic_order": "none"}, "notes_on_the_results": {"notes": ["Charges from +1 to −3 were calculated, in a supercell of 48 atoms whose images lie 11.0 Å apart. There, at one mean-value k-point, away from Γ, VASP relaxed 19 defect structures with PBEsol, and then, with r²SCAN+rVV10, the best at each charge that the defect held. A relaxation stops, often at its first step in the second functional, once it is predicted to gain under 4 meV more in the first or 8 meV in the second, and that gain is counted. One that runs out of steps may have up to 50 meV left. The size correction (after Kumagai and Oba) uses a static permittivity of 12.0 to 12.6 by axis, from our DFT code's perturbation theory with r²SCAN. That functional gives this crystal a direct gap of only 0.38 eV, so the permittivity is a rough one, from a coarse k-mesh that avoids the points of high symmetry.", "VASP then ran DD-RSH-CAM on three of the defect's structures and on the perfect cell, with the atoms held. Those are the states that were stable in r²SCAN or might become so, and the hybrid hasn't tested any other charge. The valence-band top is the perfect cell's highest level, moved by DD-RSH-CAM's own step from its k-point to the true top, and the gap of 1.3 eV is DD-RSH-CAM's by our DFT code. These values leave out spin–orbit coupling, which narrows the ground state's gap by 0.11 eV. The step from the perfect cell's highest filled level to the valence-band top is 0.22 eV, by two DD-RSH-CAM runs in our DFT code on r²SCAN+rVV10's structures: the perfect supercell at its one k-point, and the crystal's own cell on a k-mesh. Having only one k-point shifts that level, usually downwards through the exact exchange, and counting the step from it cancels that error. DD-RSH-CAM's share of exact exchange falls from 100% at short range to 9% at long range, which is the inverse of the crystal's electronic permittivity, and is half way between at 0.4 Å. In our tests DD-RSH-CAM gives Cu₂O its measured gap, but makes those of CuCl, CuBr and CuI 0.5 to 0.8 eV too wide.", "As the Fermi level rises through the gap, the defect's charge goes from +1 to −1. (+1/−1) lies 0.86 eV above the valence-band top and 0.43 eV below the conduction-band bottom. It takes more than one electron at once (negative U), and there the charge 0 lies 0.21 eV higher.", "Counting from the valence-band top, the study from r²SCAN+rVV10's energies, in HSE06's gap of 1.0 eV, has (+1/−1) at 0.58 eV. That puts (+1/−1) 0.40 eV below HSE06's conduction-band bottom.", "At a charge of +1, it has 1 Ga at 1.94 Å and 1 In at 2.24 Å, where Se had 2 Cu at 2.41 to 2.45 Å, 1 Ga at 2.47 Å and 1 In at 2.63 Å (of which 2 Cu are now 3.74 to 3.96 Å away), and lies 1.1 Å off the site, and 2 Cu atoms have moved 0.7 Å away from the defect's site. At a charge of −1, it has 2 Cu at 2.11 to 2.18 Å and 1 In at 2.29 Å, where Se had 2 Cu at 2.41 to 2.45 Å, 1 Ga at 2.47 Å and 1 In at 2.63 Å (of which 1 Ga is now 3.26 Å away), and lies 1.1 Å off the site, and one In atom has moved 0.9 Å towards the defect's site."]}, "run_times": {"this_property": ["Our DFT code, r²SCAN DFPT permittivity and Born charges with their ground state (8 atoms, 200 k-points, further k-points of its own for the field's response): 14 s on one H100 GPU.", "Our DFT code, RPA@r²SCAN dielectric matrix at one q-point with its ground state (8 atoms, 4 k-points, 853 empty bands, 150 eV screening cutoff): 33 s on 16 vCPUs (AMD EPYC).", "Our DFT code, DD-RSH-CAM single point (8 atoms, 75 k-points): 2.2 min on 16 vCPUs (AMD EPYC).", "Our DFT code, DD-RSH-CAM's screened stand-in single point with band energies (8 atoms, 75 k-points, bands at 2 k-points): 2.6 min on 16 vCPUs (AMD EPYC).", "Our DFT code, r²SCAN single point, 2 runs (8 atoms): 21 s (48 k-points) and 23 s (200 k-points) on 4 vCPUs.", "Our DFT code, r²SCAN single point with band energies (8 atoms, 128 k-points, bands at 180 k-points): 18 s on 16 vCPUs (AMD EPYC).", "Our DFT code, r²SCAN single point with band energies, 2 runs (8 atoms): 15 s (128 k-points, bands at 5 k-points) and 19 s (112 k-points, bands at 4 k-points) on 4 vCPUs.", "Our DFT code, HSE06 single point with band energies (8 atoms, 75 k-points, bands at 2 k-points): 2.3 min on 16 vCPUs (AMD EPYC).", "Our DFT code, HSE06 single point (8 atoms, 75 k-points): 77 s on 16 vCPUs (AMD EPYC).", "Our DFT code, r²SCAN DFPT permittivity and Born charges with their ground state (8 atoms, 45 k-points): 8.3 min on 4 vCPUs (Intel Xeon 6975P-C).", "Our DFT code, r²SCAN DFPT Γ-point phonons with their ground state (8 atoms, 45 k-points): 45 min on 4 vCPUs (Intel Xeon 6975P-C).", "pydefect, finite-size charge corrections, 23 runs: 2 to 3 s each on 4 vCPUs (AMD EPYC), summing to 56 s.", "Our DFT code, DD-RSH-CAM single point of the perfect supercell for the step to the valence-band top (48 atoms, 1 k-point): 35 s on 16 vCPUs (Intel Xeon).", "Our DFT code, DD-RSH-CAM single point with band edges for the step to the valence-band top (8 atoms, 125 k-points): 2.1 min on 16 vCPUs (Intel Xeon).", "Its runs, timed or not, include those on the perfect crystal, and the semilocal search for the defect's structures."]}}